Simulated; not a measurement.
{"formula": "LaRu4P12", "space_group": "Im-3", "property": "optical response and colour of a metal", "method": {"name": "r²SCAN", "program": "dft", "known_error": "In our tests on 21 metals, its reflectance near 633 nm missed the measured one by 4 percentage points in the median, but by 19 to 28 in copper, TiN and AuAl₂, and in an earlier test by 38 in VN."}, "notes": ["The spectrum is that of independent particles, without local fields or spin–orbit coupling. The free electrons' damping isn't calculated, but taken as 0.1 eV. The transitions between bands are smeared by 0.1 eV, and their lifetimes, which would smooth peaks and dips, are left out.", "A reflectance is a flat surface's at normal incidence, and the colour is that of its mirror reflection in daylight. They and ε are means over polarisations. The film is free-standing and has that mean ε, and the sunlight is AM1.5G. The sphere is far smaller than the wavelength, and a value for a range is a mean over photon energy.", "r²SCAN misplaces the f levels of La, so the transitions from or to them are unreliable.", "The lowest plasmon is taken as the first energy at which ε₁ rises through zero with an ε₂ under 2, or under 5 if that zero is sharp. The strongest peak of energy loss can lie far higher. Over 8 eV ε₁ often grazes zero, so the plasmon can be many eV wide, and another zero could have counted. Its energy hasn't been tested against measurement."], "values": {"unscreened_plasma_energy_of_free_electrons_eV": 1.56, "lowest_plasmon_eV": 18.28, "interband_onset_eV": null, "reflectance_percent": {"450 nm": 46, "550 nm": 45, "633 nm": 44, "650 nm": 43}, "permittivity_at_633_nm": {"ε1": 23, "ε2": 5.4}, "interband_ε2": {"0.5 eV": 15, "0.75 eV": 11, "1 eV": 4.7, "1.25 eV": 5.6, "1.5 eV": 4.1, "2 eV": 6.5, "3 eV": 15, "5 eV": 17}, "colour_CIELAB": {"L*": 73, "a*": -1, "b*": -1, "C*": 1}, "sunlight_absorbed_by_an_opaque_piece_percent": 59, "daylight_through_a_10_nm_film_percent": 28, "absorption_of_a_small_sphere_in_water_um2_per_um3": {"400 to 700 nm": 4.4, "700 to 1350 nm": 1.7}, "mean_interband_ε2_from_800_to_2500_nm": 7.9}, "structure": {"cell": {"a": 8.085}, "sites": [["La", "2a", 0, 0, 0], ["Ru", "8c", 0.25, 0.25, 0.25], ["P", "24g", 0, 0.1439, 0.3583]], "relaxed_in": "r²SCAN", "starting_structure": "a calculated one from the Materials Project"}, "ground_state": {"method": "r²SCAN", "program": "dft", "energy_above_hull_meV_per_atom": 0, "magnetic_order": "none"}, "notes_on_the_results": {"notes": ["The mean ε₁ first rises through zero at 0.27 eV, but with an ε₂ of 13 that is too damped to count as a plasmon. The lowest zero that is sharp, or has little loss, is the plasmon at 18.28 eV.", "Up to 8 eV, the mean ε₂ of the transitions between bands has local peaks of 17 at 0.6 eV and 24 at 4.0 eV. It is already over 1 at 0.3 eV, the lowest energy that is looked at, so no onset is given. A clear window, in which it stays under 1 just above the plasmon, is looked for only where the plasmon lies under 5 eV.", "Between 0.5 and 5 eV, a small sphere of it in water absorbs with its most prominent peak at 0.77 eV, where its cross-section for each volume is 3.2 μm² per μm³ and ε is 9.4 + 11i. By 5 eV that cross-section has risen further, to 32. The sphere's plasmon needs ε₁ near −3.5 and a small ε₂."]}, "run_times": {"this_property": ["r²SCAN single point with independent-particle optics (17 atoms, 6×6×6 k-mesh, 112 empty bands): 8.7 min on 4 vCPUs (AMD EPYC)."]}}